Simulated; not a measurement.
{"formula": "KAgY2Br8", "space_group": "P2/m", "property": "refractive index and optical absorption", "method": {"name": "r²SCAN+rVV10 by independent particles, moved to HSE06's gap, without excitons, local fields, phonons or spin–orbit coupling", "program": "dft", "known_error": "In our tests on 54 crystals with direct gaps over 1.2 eV, it missed the refractive index measured below the gap by 3% on average, while Abbe numbers were about a quarter too high, and absorption near the edge was often only half the measured."}, "notes": ["The onsets share the error of HSE06's gap. In our tests on 80 compounds of Cu or Ag, HSE06 missed the measured gap by 0.35 eV on average, and was usually too narrow.", "The remaining notes are on the crystal's structure and ground state.", "r²SCAN+rVV10 puts Cu's and Ag's filled d levels too high, so such a compound's gap is typically 1 to 2 eV too narrow, and can close."], "structure": {"cell": {"a": 6.638, "b": 8.475, "c": 6.983, "beta": 93.42}, "sites": [["K", "1a", 0, 0, 0], ["Ag", "1b", 0, 0.5, 0], ["Y", "2l", 0.5, 0.2573, 0.5], ["Br", "2m", 0.2687, 0, 0.6312], ["Br", "2n", 0.2578, 0.5, 0.6449], ["Br", "4o", 0.2661, 0.2736, 0.1635]], "relaxed_in": "r²SCAN+rVV10", "starting_structure": "a calculated one from the Alexandria database"}, "values": {"refractive_index_at_long_wavelengths": 1.86, "electronic_permittivity": 3.45, "refractive_index_at_589_nm": 1.9, "refractive_index_at_589_nm_by_polarisation": {"at 39° from a": 1.85, "along b": 1.9, "at 42° from c": 1.96}, "birefringence_at_long_wavelengths": 0.091, "birefringence_at_589_nm": 0.105, "abbe_number": 26, "onset_of_direct_absorption_at_1_per_μm_eV": 4.49, "onset_above_band_gap_eV": 0.71, "onset_of_direct_absorption_at_10_per_μm_eV": 5.05, "direct_absorption_at_589_nm_per_μm": 0, "efficiency_of_an_ideal_solar_cell_0.5_μm_thick_by_direct_absorption_percent": 0.0}, "ground_state": {"method": "r²SCAN+rVV10", "program": "dft", "energy_above_hull_meV_per_atom": 56, "magnetic_order": "none"}, "notes_on_the_results": {"notes": ["Every transition is moved up by 0.90 eV, which makes the least direct gap 3.83 eV, as in HSE06. The band gap in HSE06 is 3.79 eV, and without phonons nothing is absorbed between the two.", "The transition across r²SCAN+rVV10's least direct gap, at Γ, is forbidden or nearly so: its Kane energy 2|p|²/m is under 0.01 eV. The first transition at that point whose mean Kane energy is 1 eV or more lies 1.78 eV higher.", "Direct absorption that is under 1 per μm, but can still matter in a thick piece, begins at the least direct gap of 3.83 eV.", "Some polarisation reaches 1 per μm at 4.46 eV, and at 4.54 eV all of them do, a spread of 0.08 eV. The first polarisation lies at 43° from a and the last at 34° from c, 77° apart.", "Up to 11 eV, the mean ε₂, smoothed by 0.1 eV, has peaks of 1.5 at 5.1 eV, 4.8 at 6.2 eV and 4.4 at 8.4 eV."]}, "run_times": {"this_property": ["HSE06 single point with band energies (12 atoms, 36 k-points, bands at 7 k-points): 22 s on 16 vCPUs (Intel Xeon).", "r²SCAN+rVV10 single point with independent-particle optics (12 atoms, 48 k-points, 24-point k-mesh for the optics, 131 bands, k·p interpolation between the k-points): 3.0 min on 4 vCPUs (Intel Xeon).", "r²SCAN+rVV10 single point with independent-particle optics (12 atoms, 48 k-points, 1 k-point for the optics, 38 empty bands): 63 s on 4 vCPUs (Intel Xeon).", "Together these used 22 vCPU-minutes."]}}